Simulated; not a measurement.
{"formula": "Rb2Mg5As4", "space_group": "Cmcm", "property": "self-trapping of a carrier as a small polaron", "of": {"carrier": "electron"}, "method": {"name": "r²SCAN+rVV10 supercell at one k-point, searched from several distortions in PBEsol, with the carrier's self-interaction avoided by taking its energy from an orbital of the distorted, neutral cell and its forces from a run with a twentieth of it", "program": "VASP 6.6.1, with our DFT code for the permittivities", "known_error": "In 34 cases in oxides and halides, of which only three were free holes, it agreed with measurement on whether a carrier traps itself."}, "notes": ["A starting distortion around a single atom was calculated for Mg and Rb, and for no other element.", "Only a few of the crystal's bonds and sites were distorted, so a trap elsewhere isn't ruled out.", "The remaining notes are on the crystal's structure and ground state.", "The gap in r²SCAN+rVV10 is typically 20 to 30% too narrow, by our tests."], "structure": {"cell": {"a": 12.218, "b": 7.332, "c": 12.309}, "sites": [["Rb", "8e", 0.2123, 0, 0], ["Mg", "4c", 0, 0.0061, 0.25], ["Mg", "8f", 0, 0.3588, 0.6093], ["Mg", "8g", 0.1441, 0.3741, 0.25], ["As", "8f", 0, 0.2726, 0.0964], ["As", "8g", 0.1567, 0.7452, 0.25]], "relaxed_in": "r²SCAN+rVV10", "starting_structure": "a guess, made by putting other elements into another crystal's structure, and relaxing or resizing it with learned potentials"}, "values": {"trapping_energy_eV": 0.0}, "ground_state": {"method": "r²SCAN+rVV10", "program": "our DFT code", "energy_above_hull_meV_per_atom": 0, "magnetic_order": "none"}, "notes_on_the_results": {"notes": ["The supercell has 66 atoms, and its images lie 12.2 Å apart. In that cell, at one mean-value k-point, away from Γ, VASP relaxed five starting distortions with PBEsol, in which none bound the electron, and then the likeliest of them with r²SCAN+rVV10. In r²SCAN+rVV10, at that k-point, the undistorted cell's lowest empty orbital is 38% on Mg, 38% on As and 23% on Rb, counting only what lies within spheres about the atoms, which would miss much of it if it is s-like.", "No self-trapped electron was found. From the likeliest starting structure it spread too far to count as localised in both functionals, even when the forces that it exerts on the atoms were artificially increased. So the trapping energy is given as 0. A large polaron, wider than the cell, isn't ruled out."]}, "run_times": {"this_property": ["Our DFT code, r²SCAN single point (22 atoms, 16 k-points): 16 s on 4 vCPUs (Intel Xeon).", "Our DFT code, r²SCAN single point (22 atoms, 81 k-points): 9 s on 16 vCPUs (AMD EPYC).", "Our DFT code, r²SCAN single point with band energies, 2 runs (22 atoms, 16 k-points): 6 s (bands at 17 k-points) and 18 s (bands at 43 k-points) on 16 vCPUs.", "Our DFT code, r²SCAN single point with band energies (22 atoms, 16 k-points, bands at 8 k-points): 28 s on 4 vCPUs (Intel Xeon).", "Our DFT code, r²SCAN DFPT Γ-point phonons, permittivity and Born charges with their ground state (22 atoms, 32 k-points, further k-points of its own for the field's response): 2.5 min on 16 vCPUs (AMD EPYC).", "pydefect, finite-size charge corrections: 3 s on 4 vCPUs (AMD EPYC)."]}}